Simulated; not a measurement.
{"formula": "Dy3Cu3Sb4", "space_group": "I-43d", "property": "elastic stiffness", "method": {"name": "r²SCAN, from the stresses under strains of about 1% with the atoms relaxed, at 0 K", "program": "our DFT code", "known_error": "In our tests of r²SCAN on semiconductors and insulators without moments, the bulk modulus was typically 6% from the measured one (167 crystals), and the shear modulus 4%, mostly too high (57)."}, "notes": ["The constants are the independent ones, in Voigt's notation.", "The first three moduli are a polycrystal's, as Hill's means of Reuss's and Voigt's bounds, and they give the sound speeds and the Debye temperature. The hydrostatic bulk modulus is a single crystal's, in the limit of zero pressure. The minimum conductivity is Cahill's estimate of what vibrations alone would carry in the same solid fully disordered, at high temperature, and isn't the crystal's.", "An elastically stable crystal can still have unstable vibrations.", "With 4f held in the core, any softening from those electrons' order or their response to a strain is left out. In our tests on 19 such crystals of trivalent lanthanides, eight of them elements, the bulk modulus was typically 4% from the measured one.", "The values leave out spin–orbit coupling.", "The remaining notes are on the crystal's structure and ground state.", "Dy is calculated as trivalent, with its 4f electrons held in the core, so their moment and levels are left out. Its PAW file is pslibrary's, regenerated with an added f projector that was set by agreement with VASP.", "With spin–orbit coupling a gap in r²SCAN is usually too narrow, so it needn't be nearer the real one than the gap without.", "The ground state's values with spin–orbit coupling are our DFT code's without it, plus the changes that VASP finds in r²SCAN, since our DFT code can't add it with our PAW files that hold 4f electrons in the core."], "caution": "The crystal's structure or ground state is in some doubt; see the notes after the results.", "structure": {"cell": {"a": 9.536}, "sites": [["Dy", "12a", 0.375, 0, 0.25], ["Cu", "12b", 0.875, 0, 0.25], ["Sb", "16c", 0.0787, 0.0787, 0.0787]], "relaxed_in": "r²SCAN", "starting_structure": "a calculated one from the Materials Project"}, "values": {"bulk_modulus_GPa": 84.4, "shear_modulus_GPa": 56.2, "young_modulus_GPa": 138, "poisson_ratio": 0.23, "elastically_stable": true, "elastic_constants_GPa": {"C11": 160, "C12": 46.5, "C44": 55.7}, "density_g_per_cm3": 8.92, "hydrostatic_bulk_modulus_GPa": 84.4, "bulk_modulus_bounds_GPa": [84.4, 84.4], "shear_modulus_bounds_GPa": [56.2, 56.2], "universal_anisotropy_index": 0.0, "bulk_over_shear_modulus": 1.5, "young_moduli_along_x_y_z_GPa": [139, 139, 139], "linear_compressibilities_along_x_y_z_per_TPa": [3.95, 3.95, 3.95], "longitudinal_sound_speed_km_per_s": 4.22, "transverse_sound_speed_km_per_s": 2.51, "mean_sound_speed_km_per_s": 2.78, "debye_temperature_K": 297, "minimum_lattice_thermal_conductivity_W_per_m_K": 0.66}, "ground_state": {"method": "r²SCAN", "program": "our DFT code", "energy_above_hull_meV_per_atom": 0, "magnetic_order_without_4f_moments": "none"}, "notes_on_the_results": {"notes": ["The remaining notes are on the crystal's structure and ground state.", "The ground state's band edges weren't searched for again with spin–orbit coupling, so its gap with that may be too wide.", "Without spin–orbit coupling, a narrow gap in r²SCAN of a compound of Sb, Te, Hg or Tl can be too wide as well as too narrow."]}, "run_times": {"this_property": ["Our DFT code, r²SCAN relaxation in a fixed cell for the elastic constants, 2 runs (20 atoms, 8×8×8 k-mesh): 5.3 min (4 steps) and 7.1 min (5 steps) on 16 vCPUs (AMD EPYC)."]}}